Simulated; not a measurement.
{"formula": "BaMgTaN3", "space_group": "Cmcm", "property": "infrared spectrum", "method": {"name": "r²SCAN, from the harmonic vibrations at Γ and the Born charges", "program": "dft", "known_error": "In our tests of r²SCAN on 200 measured infrared and Raman lines of 41 crystals, half of the frequencies were within 1.6% and nine in ten within 7%, soft ones worst, but no intensity was compared with a measurement."}, "notes": ["By symmetry, the optical modes are 5Ag + 6B1g + 2B2g + 5B3g, seen in Raman spectra alone; 5B1u + 5B2u + 4B3u, seen in infrared spectra alone; and Au, seen in neither.", "Only a few kinds of bond are examined in naming a mode's motion, so it may also stretch others.", "The lines are at their harmonic, transverse frequencies. Stability away from Γ wasn't calculated. Intensities are areas, averaged over directions and for a mole of the formula as it's written. A relative one has the largest as 100, and is null where symmetry forbids the line. Brackets give the direction of the field that is absorbed. Only the main shares of the kinetic energy are given.", "The values leave out spin–orbit coupling.", "The remaining notes are on the crystal's structure and ground state.", "The gap in r²SCAN is typically 20 to 30% too narrow, by our tests."], "values": {"infrared_active_lines": 14, "strongest_line_cm-1": 366, "its_intensity_km_per_mol": 2796, "total_intensity_km_per_mol": 8874, "highest_polar_longitudinal_frequency_cm-1": 858, "lines": [{"frequency_cm-1": 39, "symmetry": "B1g", "relative_intensity": null, "raman_active": true, "kinetic_energy": "Ba 50%, N 30%, Ta 17%"}, {"frequency_cm-1": 90, "symmetry": "Ag", "relative_intensity": null, "raman_active": true, "kinetic_energy": "Ba 96%"}, {"frequency_cm-1": 103, "symmetry": "B1u (∥ c)", "relative_intensity": 2, "raman_active": false, "kinetic_energy": "Ba 63%, Ta 33%"}, {"frequency_cm-1": 106, "symmetry": "B3g", "relative_intensity": null, "raman_active": true, "kinetic_energy": "Ba 96%"}, {"frequency_cm-1": 110, "symmetry": "B3u (∥ a)", "relative_intensity": 4, "raman_active": false, "kinetic_energy": "Ba 64%, Ta 27%"}, {"frequency_cm-1": 111, "symmetry": "B2u (∥ b)", "relative_intensity": 6, "raman_active": false, "kinetic_energy": "Ba 63%, Ta 26%"}, {"frequency_cm-1": 136, "symmetry": "B1g", "relative_intensity": null, "raman_active": true, "kinetic_energy": "Ta 79%"}, {"frequency_cm-1": 163, "symmetry": "B1g", "relative_intensity": null, "raman_active": true, "kinetic_energy": "N 62%, Ba 37%"}, {"frequency_cm-1": 195, "symmetry": "Ag", "relative_intensity": null, "raman_active": true, "kinetic_energy": "Ta 89%"}, {"frequency_cm-1": 203, "symmetry": "B1u (∥ c)", "relative_intensity": 37, "raman_active": false, "kinetic_energy": "Mg 47%, N 37%"}, {"frequency_cm-1": 209, "symmetry": "B3g", "relative_intensity": null, "raman_active": true, "kinetic_energy": "Ta 80%"}, {"frequency_cm-1": 210, "symmetry": "B2g", "relative_intensity": null, "raman_active": true, "kinetic_energy": "N 100%"}, {"frequency_cm-1": 246, "symmetry": "B1u (∥ c)", "relative_intensity": 9, "raman_active": false, "kinetic_energy": "N 81%, Mg 18%"}, {"frequency_cm-1": 295, "symmetry": "B3g", "relative_intensity": null, "raman_active": true, "kinetic_energy": "N 52%, Mg 47%"}, {"frequency_cm-1": 299, "symmetry": "B1g", "relative_intensity": null, "raman_active": true, "kinetic_energy": "Mg 95%"}, {"frequency_cm-1": 311, "symmetry": "B3u (∥ a)", "relative_intensity": 6, "raman_active": false, "kinetic_energy": "N 88%"}, {"frequency_cm-1": 325, "symmetry": "B2u (∥ b)", "relative_intensity": 2, "raman_active": false, "kinetic_energy": "Mg 83%"}, {"frequency_cm-1": 336, "symmetry": "Ag", "relative_intensity": null, "raman_active": true, "kinetic_energy": "Mg 97%"}, {"frequency_cm-1": 337, "symmetry": "B1u (∥ c)", "relative_intensity": 4, "raman_active": false, "kinetic_energy": "N 98%"}, {"frequency_cm-1": 339, "symmetry": "B3u (∥ a)", "relative_intensity": 25, "raman_active": false, "kinetic_energy": "Mg 86%"}, {"frequency_cm-1": 366, "symmetry": "B1u (∥ c)", "relative_intensity": 100, "raman_active": false, "kinetic_energy": "N 69%, Mg 28%"}, {"frequency_cm-1": 377, "symmetry": "B1g", "relative_intensity": null, "raman_active": true, "kinetic_energy": "N 97%"}, {"frequency_cm-1": 379, "symmetry": "B3g", "relative_intensity": null, "raman_active": true, "kinetic_energy": "Mg 45%, N 38%, Ta 15%"}, {"frequency_cm-1": 434, "symmetry": "B2u (∥ b)", "relative_intensity": 19, "raman_active": false, "kinetic_energy": "N 79%"}, {"frequency_cm-1": 451, "symmetry": "Au", "relative_intensity": null, "raman_active": false, "kinetic_energy": "N 100%", "motion": "stretches Ta–N"}, {"frequency_cm-1": 468, "symmetry": "B3u (∥ a)", "relative_intensity": 56, "raman_active": false, "kinetic_energy": "N 85%", "motion": "stretches Ta–N"}, {"frequency_cm-1": 492, "symmetry": "B2g", "relative_intensity": null, "raman_active": true, "kinetic_energy": "N 100%", "motion": "stretches Ta–N"}, {"frequency_cm-1": 626, "symmetry": "B1g", "relative_intensity": null, "raman_active": true, "kinetic_energy": "N 99%", "motion": "stretches Ta–N"}, {"frequency_cm-1": 647, "symmetry": "B3g", "relative_intensity": null, "raman_active": true, "kinetic_energy": "N 98%", "motion": "stretches Ta–N"}, {"frequency_cm-1": 689, "symmetry": "Ag", "relative_intensity": null, "raman_active": true, "kinetic_energy": "N 96%", "motion": "stretches Ta–N"}, {"frequency_cm-1": 718, "symmetry": "B2u (∥ b)", "relative_intensity": 32, "raman_active": false, "kinetic_energy": "N 95%", "motion": "stretches Ta–N"}, {"frequency_cm-1": 808, "symmetry": "B2u (∥ b)", "relative_intensity": 15, "raman_active": false, "kinetic_energy": "N 99%", "motion": "stretches Ta–N"}, {"frequency_cm-1": 817, "symmetry": "Ag", "relative_intensity": null, "raman_active": true, "kinetic_energy": "N 97%", "motion": "stretches Ta–N"}]}, "structure": {"cell": {"a": 5.757, "b": 10.706, "c": 5.713}, "sites": [["Ba", "4c", 0, 0.24, 0.25], ["Mg", "4c", 0, 0.935, 0.25], ["Ta", "4c", 0, 0.5577, 0.25], ["N", "4c", 0, 0.7347, 0.25], ["N", "8e", 0.2613, 0, 0]], "relaxed_in": "r²SCAN", "starting_structure": "a calculated one from the Alexandria database"}, "ground_state": {"method": "r²SCAN", "program": "dft", "energy_above_hull_meV_per_atom": 1, "magnetic_order": "none"}, "notes_on_the_results": {"notes": ["The Born charges, as means over directions and each element's atoms, are 2.80 for Ba, 2.40 for Mg, 4.53 for Ta and −3.24 for N. A line's dipole needn't follow from the mean Born charges, since their principal values run from 2.02 to 2.93 for Mg, from 3.02 to 7.05 for Ta and from −5.01 to −1.60 for N."]}, "run_times": {"this_property": ["r²SCAN DFPT Γ-point phonons, permittivity and Born charges with their ground state (12 atoms, 96 k-points, further k-points of its own for the field's response): 47 s on 16 vCPUs (AMD EPYC)."]}}